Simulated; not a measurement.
{"formula": "TlPb2InCl8", "space_group": "P2/m", "property": "electric field gradients and quadrupole couplings", "method": {"name": "r²SCAN+rVV10", "program": "dft", "known_error": "In our tests on 74 crystals, 83 quadrupole couplings of various elements lay typically 10% from the measured ones, and within 25% four times in five, though small ones can be far off."}, "notes": ["The gradients are for atoms at rest. Vzz is the tensor's principal value of largest size. A coupling is the size of eQVzz/h, for the isotope's tabulated quadrupole moment Q (Stone, IAEA, INDC(NDS)-0833, 2021). A site's number counts its element's sites in the structure's order.", "Spin–orbit coupling is left out, which can move the gradients at and beside Tl, Pb and In. In our tests it moved some heavy elements' by next to nothing, and Bi's in Bi₂Se₃ by over half.", "We haven't compared a gradient at Tl and Pb with measurement, so the known error doesn't cover it.", "The remaining notes are on the crystal's structure and ground state.", "Without spin–orbit coupling, the gap in r²SCAN+rVV10 of a halide of Tl or Pb is typically about 10% too narrow.", "With spin–orbit coupling a gap in r²SCAN+rVV10 is usually too narrow, so it needn't be nearer the real one than the gap without."], "caution": "Some of these results are doubtful; see the notes after them.", "structure": {"cell": {"a": 6.384, "b": 8.732, "c": 6.544, "beta": 90.53}, "sites": [["Tl", "1a", 0, 0, 0], ["Pb", "2l", 0.5, 0.2545, 0.5], ["In", "1b", 0, 0.5, 0], ["Cl", "2m", 0.2575, 0, 0.6085], ["Cl", "2n", 0.2168, 0.5, 0.6727], ["Cl", "4o", 0.241, 0.2946, 0.1377]], "relaxed_in": "r²SCAN+rVV10", "starting_structure": "a calculated one from the Alexandria database"}, "values": {"sites": {"Tl": {"Vzz_1e21_V_per_m2": 8.42, "asymmetry": 0.13}, "Pb": {"Vzz_1e21_V_per_m2": -10.8, "asymmetry": 0.85}, "In": {"Vzz_1e21_V_per_m2": 2.32, "asymmetry": 0.08, "isotope": "115In", "quadrupole_coupling_size_MHz": 43.3, "highest_NQR_line_MHz": 7.21}, "Cl1": {"Vzz_1e21_V_per_m2": 6.1, "asymmetry": 0.92, "Vzz_axis": "along b", "isotope": "35Cl", "quadrupole_coupling_size_MHz": 12.0, "highest_NQR_line_MHz": 6.82}, "Cl2": {"Vzz_1e21_V_per_m2": 12.3, "asymmetry": 0.65, "Vzz_axis": "towards a neighbouring In", "isotope": "35Cl", "quadrupole_coupling_size_MHz": 24.3, "highest_NQR_line_MHz": 13.0}, "Cl3": {"Vzz_1e21_V_per_m2": 13.1, "asymmetry": 0.42, "Vzz_axis": "towards a neighbouring In", "isotope": "35Cl", "quadrupole_coupling_size_MHz": 25.9, "highest_NQR_line_MHz": 13.3}}}, "ground_state": {"method": "r²SCAN+rVV10", "program": "dft", "energy_above_hull_meV_per_atom": 82, "magnetic_order": "none"}, "notes_on_the_results": {"notes": ["By Löwdin's projections, Cl1's p orbital along the axis of Vzz holds 1.74 electrons, and the two across it 1.85 each on average; Cl2's p orbital along the axis of Vzz holds 1.68 electrons, and the two across it 1.89 each on average; Cl3's p orbital along the axis of Vzz holds 1.67 electrons, and the two across it 1.89 each on average. These counts move charge from anions to cations, so they compare only between sites with like neighbours, and to about 0.03 electron. In our tests such counts followed large changes of a gradient, but not always those of about 10%.", "Where the asymmetry is near 1, Vzz's sign and axis say little."]}, "run_times": {"this_property": ["r²SCAN+rVV10 single point with electric field gradients (12 atoms, 96 k-points): 9 s on 16 vCPUs (Intel Xeon).", "r²SCAN+rVV10 single point (12 atoms, 96 k-points): 6 s on 16 vCPUs (AMD EPYC).", "Together these used 4.0 vCPU-minutes."]}}